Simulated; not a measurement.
{"material": "amorphous Al₀.₆Ge₀.₄O₁.₇ on Si", "family": "amorphous insulators on silicon, germanium and other cubic channels", "design": {"channel": "Si", "host": "Al", "guest": "Ge", "share": 0.4, "nitrogen": 0}, "what": "one cell of amorphous Al₀.₆Ge₀.₄O₁.₇", "formula": "Al26Ge17O73", "method": "Quenched from the melt with the learned potential PET-MAD, which also gave the vibrations, and relaxed with its cell in r²SCAN (our DFT code). The gap with vibrations is from one snapshot, so its difference from the gap at rest is noisy. A gap is at Γ. It passes over one filled level for every 20 anions, and up to as many empty ones that are spread over fewer than ten atoms. The optical permittivity is from r²SCAN in VASP.", "check_against_measurements": {"summary": "This method failed its check, against internal photoemission from one group on 12 channels and photoemission from seven groups on silicon. Between channels, a change in the insulator's conduction edge over the channel's valence edge was 0.68 eV off (root mean square), where 0.5 was allowed and predicting no change gives 0.70. A change of insulator was 0.69 eV off for electrons, against 0.64, and 0.87 for holes, against 0.92. Without silica, both were about twice as far off as predicting no change. Against internal photoemission, the conduction edges of insulators other than silica lay 0.5 eV too low on silicon, on average, and 0.5 eV too high on germanium. Barriers for holes were 0.7 eV too high on average, and Al₂O₃'s and HfO₂'s on silicon 0.9 to 2.3 eV too high. Nine of the alloy channels weren't compared, SiGe among them. The channel's gap, which the barrier for electrons subtracts, is unchecked, as are the density, the permittivity and the bonds.", "properties": {}}, "caveats": ["By our own rule, a cell is partly crystallised if its cations' strongest Bragg peak is over half a perfect crystal's. Glassy ones have 0.15 to 0.4 of it, and some lie between.", "The hybrid's gaps of these glasses can miss those of real films by about 2 eV either way. Silica's is 9.9 eV against a measured 8.9 (Afanas'ev and Stesmans, 2000)."], "quench_ps": 14.4, "partly_crystallised": false, "density_g_cm3": 3.07, "optical_permittivity_zz": 2.527, "gap_ev": {"r2scan": 3.943, "hse06": 5.119, "dielectric_dependent_pbe0": 7.389, "dielectric_dependent_pbe0_with_vibrations": 6.96}, "cations": {"Al": {"anions_around": 4.346, "median_bond_angstrom": 1.792}, "Ge": {"anions_around": 4.176, "median_bond_angstrom": 1.758}}, "largest_force_left_ev_angstrom": 0.032, "structure_from_learned_potential": {"lattice_angstrom": [[11.961, 0.0, 0.0], [0.0, 11.961, 0.0], [0.0, 0.0, 11.961]], "sites_fractional": [["O", 0.2323, 0.0792, 0.5978], ["O", 0.5013, 0.8832, 0.6339], ["O", 0.129, 0.8766, 0.628], ["O", 0.2267, 0.366, 0.8599], ["O", 0.6817, 0.3341, 0.1812], ["O", 0.0583, 0.5665, 0.2469], ["O", 0.4937, 0.507, 0.1601], ["Ge", 0.0671, 0.7977, 0.7323], ["O", 0.723, 0.541, 0.1106], ["O", 0.8615, 0.0154, 0.4672], ["O", 0.2586, 0.2358, 0.401], ["O", 0.1658, 0.7456, 0.8228], ["O", 0.4334, 0.4646, 0.7724], ["O", 0.0551, 0.9837, 0.7897], ["Al", 0.5231, 0.3658, 0.2185], ["O", 0.5118, 0.2369, 0.1445], ["Ge", 0.3584, 0.5279, 0.2236], ["Al", 0.1269, 0.5975, 0.1263], ["O", 0.8553, 0.3277, 0.5481], ["O", 0.6273, 0.0744, 0.8479], ["O", 0.7621, 0.9163, 0.2824], ["Ge", 0.3759, 0.4736, 0.6399], ["Ge", 0.7945, 0.4252, 0.1564], ["Al", 0.59, 0.5433, 0.052], ["Ge", 0.7768, 0.9943, 0.5818], ["O", 0.6459, 0.0753, 0.2311], ["Al", 0.5131, 0.8151, 0.7593], ["O", 0.7371, 0.1807, 0.3914], ["O", 0.4018, 0.8524, 0.8558], ["Al", 0.5287, 0.4125, 0.485], ["Al", 0.8781, 0.2403, 0.9594], ["Al", 0.945, 0.7309, 0.9569], ["O", 0.2754, 0.181, 0.1573], ["O", 0.2503, 0.8617, 0.9953], ["Ge", 0.7477, 0.0373, 0.363], ["O", 0.1087, 0.3333, 0.2381], ["Al", 0.1058, 0.5394, 0.6715], ["O", 0.3025, 0.8396, 0.2867], ["O", 0.4913, 0.6737, 0.756], ["O", 0.3901, 0.2586, 0.9524], ["Ge", 0.9732, 0.007, 0.909], ["O", 0.8026, 0.8881, 0.6695], ["Al", 0.2905, 0.7574, 0.8922], ["O", 0.4689, 0.5501, 0.5428], ["O", 0.2775, 0.062, 0.843], ["Al", 0.7988, 0.8448, 0.8101], ["O", 0.1085, 0.7968, 0.403], ["O", 0.0519, 0.3963, 0.6558], ["O", 0.1468, 0.2009, 0.7686], ["Ge", 0.9838, 0.4666, 0.9536], ["Al", 0.7401, 0.2462, 0.5207], ["Al", 0.4747, 0.3391, 0.8546], ["Al", 0.2863, 0.22, 0.8412], ["O", 0.6164, 0.3185, 0.5543], ["O", 0.8803, 0.3709, 0.046], ["O", 0.336, 0.5714, 0.359], ["O", 0.3234, 0.6092, 0.9091], ["Ge", 0.181, 0.1322, 0.4749], ["O", 0.6459, 0.8338, 0.8277], ["O", 0.4126, 0.354, 0.5603], ["Al", 0.214, 0.5048, 0.9047], ["Al", 0.3965, 0.174, 0.0745], ["O", 0.106, 0.9093, 0.1918], ["O", 0.6643, 0.9175, 0.0431], ["O", 0.2429, 0.5165, 0.6344], ["O", 0.0415, 0.4363, 0.4423], ["Al", 0.098, 0.3355, 0.7865], ["Al", 0.3456, 0.968, 0.9367], ["O", 0.5887, 0.2847, 0.7648], ["O", 0.4929, 0.7451, 0.4037], ["O", 0.9874, 0.3386, 0.8837], ["O", 0.1627, 0.0323, 0.3721], ["O", 0.5354, 0.4602, 0.9404], ["Ge", 0.1686, 0.8968, 0.3189], ["O", 0.8104, 0.2376, 0.831], ["Al", 0.6482, 0.9334, 0.1901], ["O", 0.0005, 0.8859, 0.9868], ["Ge", 0.024, 0.438, 0.2981], ["O", 0.2952, 0.722, 0.5393], ["O", 0.94, 0.7732, 0.803], ["Ge", 0.512, 0.9878, 0.5391], ["O", 0.4221, 0.0399, 0.0318], ["O", 0.117, 0.4876, 0.024], ["O", 0.5481, 0.4112, 0.3491], ["Ge", 0.3952, 0.6573, 0.4623], ["O", 0.502, 0.1184, 0.5915], ["Ge", 0.9966, 0.33, 0.5329], ["O", 0.9086, 0.585, 0.9537], ["O", 0.4379, 0.9779, 0.4144], ["Al", 0.1562, 0.7644, 0.5331], ["O", 0.5269, 0.8616, 0.2128], ["Al", 0.1211, 0.8505, 0.0651], ["O", 0.7469, 0.1562, 0.0354], ["O", 0.6563, 0.9772, 0.4886], ["O", 0.0516, 0.1985, 0.5085], ["O", 0.8006, 0.7684, 0.9493], ["O", 0.9754, 0.1316, 0.9781], ["Al", 0.6566, 0.7844, 0.9676], ["Al", 0.7117, 0.0313, 0.9582], ["Ge", 0.2416, 0.2735, 0.2604], ["Al", 0.4731, 0.5829, 0.8641], ["O", 0.0704, 0.7101, 0.0523], ["Al", 0.492, 0.25, 0.642], ["O", 0.3895, 0.2579, 0.747], ["O", 0.74, 0.1356, 0.6361], ["Ge", 0.44, 0.8607, 0.3256], ["O", 0.2725, 0.5994, 0.1356], ["O", 0.8291, 0.9809, 0.8775], ["O", 0.3501, 0.3785, 0.2333], ["Ge", 0.6923, 0.1813, 0.7765], ["Al", 0.1719, 0.0589, 0.7304], ["O", 0.8794, 0.4192, 0.274], ["O", 0.0701, 0.674, 0.6245], ["Al", 0.6559, 0.1921, 0.1476], ["O", 0.5639, 0.6701, 0.9831], ["O", 0.0927, 0.5219, 0.8178]]}, "structure_after_r2scan": {"lattice_angstrom": [[11.68, -0.077, 0.181], [-0.077, 11.663, -0.307], [0.181, -0.307, 12.338]], "sites_fractional": [["O", 0.2415, 0.0834, 0.5819], ["O", 0.5064, 0.8679, 0.6332], ["O", 0.1507, 0.8915, 0.6444], ["O", 0.2168, 0.3595, 0.8418], ["O", 0.6751, 0.3446, 0.1831], ["O", 0.0601, 0.5672, 0.2409], ["O", 0.493, 0.519, 0.174], ["Ge", 0.0711, 0.8125, 0.7442], ["O", 0.7221, 0.5528, 0.1136], ["O", 0.8799, 0.984, 0.4728], ["O", 0.2631, 0.246, 0.3945], ["O", 0.1713, 0.7494, 0.8196], ["O", 0.4292, 0.4556, 0.7933], ["O", 0.0503, 0.9722, 0.7952], ["Al", 0.5129, 0.3719, 0.2202], ["O", 0.5019, 0.2511, 0.1282], ["Ge", 0.3483, 0.5372, 0.2275], ["Al", 0.1262, 0.5994, 0.1212], ["O", 0.856, 0.334, 0.5522], ["O", 0.6226, 0.0661, 0.8355], ["O", 0.7626, 0.9227, 0.2669], ["Ge", 0.4056, 0.5157, 0.6668], ["Ge", 0.7932, 0.4344, 0.1539], ["Al", 0.5866, 0.5449, 0.0601], ["Ge", 0.787, 0.9792, 0.5861], ["O", 0.632, 0.0905, 0.2146], ["Al", 0.5109, 0.7987, 0.7523], ["O", 0.757, 0.1605, 0.3993], ["O", 0.4038, 0.8411, 0.8532], ["Al", 0.5226, 0.4073, 0.4885], ["Al", 0.8735, 0.2434, 0.9535], ["Al", 0.9411, 0.7317, 0.9582], ["O", 0.2682, 0.1724, 0.1567], ["O", 0.2475, 0.8711, 0.9957], ["Ge", 0.7717, 0.0151, 0.3771], ["O", 0.0947, 0.3228, 0.2447], ["Al", 0.1183, 0.5563, 0.6873], ["O", 0.3036, 0.8382, 0.29], ["O", 0.4824, 0.6461, 0.7495], ["O", 0.3689, 0.2613, 0.9497], ["Ge", 0.969, 0.0065, 0.9152], ["O", 0.8124, 0.8803, 0.6759], ["Al", 0.2857, 0.7554, 0.9003], ["O", 0.4815, 0.5611, 0.5374], ["O", 0.2738, 0.0504, 0.8273], ["Al", 0.799, 0.8358, 0.8115], ["O", 0.109, 0.8089, 0.4232], ["O", 0.0631, 0.4079, 0.6521], ["O", 0.1381, 0.1846, 0.7543], ["Ge", 0.9868, 0.4712, 0.9449], ["Al", 0.7453, 0.24, 0.522], ["Al", 0.4726, 0.329, 0.8586], ["Al", 0.2776, 0.2118, 0.8315], ["O", 0.6165, 0.3121, 0.5475], ["O", 0.8797, 0.3739, 0.0437], ["O", 0.3235, 0.571, 0.3643], ["O", 0.3211, 0.6092, 0.9187], ["Ge", 0.1869, 0.1404, 0.4693], ["O", 0.6423, 0.8139, 0.8228], ["O", 0.4207, 0.3741, 0.5921], ["Al", 0.2149, 0.4985, 0.8986], ["Al", 0.386, 0.1795, 0.0654], ["O", 0.0981, 0.8872, 0.2049], ["O", 0.6523, 0.9243, 0.0357], ["O", 0.2635, 0.5466, 0.6672], ["O", 0.036, 0.4501, 0.4384], ["Al", 0.0904, 0.3238, 0.7699], ["Al", 0.3451, 0.9699, 0.9226], ["O", 0.5983, 0.2886, 0.7631], ["O", 0.4997, 0.7365, 0.3878], ["O", 0.9807, 0.3402, 0.8714], ["O", 0.1598, 0.0403, 0.3638], ["O", 0.5348, 0.4521, 0.9534], ["Ge", 0.1667, 0.8945, 0.3255], ["O", 0.8176, 0.2199, 0.8249], ["Al", 0.644, 0.9488, 0.182], ["O", 0.997, 0.8908, 0.9959], ["Ge", 0.0176, 0.4426, 0.2977], ["O", 0.3075, 0.735, 0.5395], ["O", 0.9412, 0.7679, 0.8091], ["Ge", 0.5192, 0.9762, 0.5443], ["O", 0.4254, 0.0471, 0.0117], ["O", 0.1197, 0.4833, 0.0193], ["O", 0.5221, 0.3939, 0.355], ["Ge", 0.4005, 0.6563, 0.4586], ["O", 0.5174, 0.1119, 0.5988], ["Ge", 0.0004, 0.3447, 0.5301], ["O", 0.9005, 0.5849, 0.9577], ["O", 0.4473, 0.9709, 0.423], ["Al", 0.1657, 0.7755, 0.5429], ["O", 0.5299, 0.8596, 0.2098], ["Al", 0.1178, 0.8544, 0.0714], ["O", 0.7374, 0.1678, 0.021], ["O", 0.6687, 0.9552, 0.4938], ["O", 0.0553, 0.208, 0.5085], ["O", 0.7942, 0.768, 0.9494], ["O", 0.9769, 0.1389, 0.9781], ["Al", 0.6483, 0.7859, 0.9647], ["Al", 0.6984, 0.0361, 0.9503], ["Ge", 0.2342, 0.272, 0.2586], ["Al", 0.4734, 0.5746, 0.8808], ["O", 0.0711, 0.7092, 0.0457], ["Al", 0.4964, 0.2528, 0.6452], ["O", 0.398, 0.238, 0.7528], ["O", 0.7509, 0.128, 0.6316], ["Ge", 0.4452, 0.8567, 0.3242], ["O", 0.2729, 0.6137, 0.1411], ["O", 0.8242, 0.9772, 0.881], ["O", 0.3358, 0.3846, 0.2226], ["Ge", 0.6937, 0.1743, 0.7689], ["Al", 0.1759, 0.0403, 0.709], ["O", 0.8707, 0.4292, 0.2717], ["O", 0.0766, 0.6872, 0.6322], ["Al", 0.6457, 0.202, 0.1353], ["O", 0.5558, 0.6668, 0.9823], ["O", 0.0895, 0.5338, 0.8269]]}, "run_times": ["r²SCAN and HSE06 on the channel's crystal in our DFT code (8 atoms): 26 s on 16 vCPUs (Intel Xeon).", "melt, quench and vibrations of the glass with PET-MAD, 6 runs (116 atoms): 2,377 to 3,209 s each on 4 vCPUs (AMD EPYC).", "r²SCAN relaxation of the glass in our DFT code, 6 runs (116 atoms): 170 to 387 s each on 16 vCPUs (AMD EPYC, Intel Xeon).", "levels of the glass in our DFT code, once with HSE06 and twice with dielectric-dependent PBE0, 6 runs (116 atoms): 204 to 743 s each on 16 vCPUs (AMD EPYC, Intel Xeon).", "melt and quench of the insulator on the channel with PET-MAD, 10 runs (239 atoms): 960 to 1,611 s each on 16 vCPUs (AMD EPYC, Intel Xeon).", "r²SCAN relaxation of the stack in our DFT code, 10 runs (239 atoms): 114 to 438 s each on 16 vCPUs (AMD EPYC, Intel Xeon)."]}